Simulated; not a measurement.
{"material": "amorphous SiO₂/largely crystalline HfO₂ with an oxide layer of 50% Nb and 50% Sn", "family": "dipole layers between amorphous silica and largely crystalline hafnia", "design": {"dopant": "Sn", "codopant": "Nb", "share": 50}, "added_cations_1e14_per_cm2": {"Nb": 3.63, "Sn": 3.63}, "method": "Learned potentials made this structure. NEP89 quenched the two films, and PET-MAD relaxed them, and then, with every mass set to 25 u, melted the middle of the stack at 5000 K, held it at 3200 K for 4.5 ps, cooled it to 1400 K in 9 ps and then to 100 K, and relaxed it. r²SCAN at 500 eV (PAW, Γ point, dipole correction) then relaxed it for up to 12 steps, towards 0.12 eV/Å. Atoms tagged 0 stayed where the potentials put them, and those tagged 2 moved as one body. The undoped stacks' and crystalline oxides' values were calculated beforehand in the DFT code, with the same PAW files. A threshold shift is the vacuum step of a blank, which is the same stack with a layer of HfO₂, less this stack's.", "check_against_measurements": "This method missed its check: for six elements, differences between mean shifts were 0.32 V off, where 0.25 was allowed and predicting no change gives 0.44. That supports a large change's direction, and not its size. The other quantities are unchecked. No measured shift was compared for Nb. No measured shift was compared for Sn.", "limits": "There is no silicon channel, gate metal or fixed charge, and the layer was put at the interface by hand. The potentials have no explicit long-range electrostatics. PET-MAD's energies favour large dipoles more than r²SCAN's do, so it probably exaggerates differences between layers. The slab's free faces can set its gap. The melt's height is fixed by an assumed volume for each oxide, which the added thickness mostly repeats.", "note": "This is one small glass. Its step scatters from glass to glass by 0.6 to 1.2 V, depending on the layer, so only the mean of many is a prediction. A state's shares are as the DFT code divides it among the atoms, and another division would give other shares.", "zero_of_the_shifts": "The blank only adds HfO₂ to HfO₂, which should shift nothing, yet its vacuum step lies 0.26 ± 0.05 V from that of the stack with no layer, for an unknown cause. So the zero of these shifts is unsure by about that much, and those from the blank were mostly more negative than the measured ones. This layer's mean shift is negative from the blank and positive from the stack with no layer, so the calculation doesn't show which way it moves a threshold.", "threshold_shift_of_all_cells_V": {"mean": -0.095, "standard_error": 0.073, "cells": 119, "mean_from_the_stack_with_no_layer": 0.182}, "r2SCAN": {"vacuum_step_hafnia_less_silica_eV": -0.803, "slab_gap_eV": 3.163, "highest_filled_state_shares": {"O": 0.96, "Si": 0.0, "Hf": 0.04, "Nb": 0.0, "Sn": 0.0}, "lowest_empty_state_shares": {"O": 0.35, "Si": 0.01, "Hf": 0.03, "Nb": 0.52, "Sn": 0.08}, "threshold_shift_V": -0.579, "largest_force_left_eV_per_angstrom": 0.08, "dopants": {"Nb": {"effective_coordination_number": 4.63, "oxygen_bond_angstrom": 1.915, "share_of_its_oxygens_on_Si": 0.17, "share_of_its_oxygens_on_Hf": 0.72}, "Sn": {"effective_coordination_number": 5.1, "oxygen_bond_angstrom": 2.035, "share_of_its_oxygens_on_Si": 0.17, "share_of_its_oxygens_on_Hf": 0.67}}, "Si_O_Si_bridges": 43, "oxygens_on_one_Si": 10, "O_O_bonds": 0}, "structure_from_the_learned_potentials": {"cell_angstrom": [10.5, 10.5, 30.0], "elements": "O O O O O O O O Si O Si O O O Si O Si O O Si O Si O O Si Si Si O O O Si O O O Si O Si O O O Si O O O O O O O O Si Si Si Si O Si O O O O Si O O Si O Si O Si O O O Si Si Hf O O Hf Hf O O O O Hf O O O O O Hf O Hf O O O O Hf O O Hf O Hf O Hf O O O O O O Hf O O O O Hf Hf Hf O Hf O O Hf O O O Hf O Hf O O O Hf Hf O O Hf O Hf O O O Hf O Hf O O O O O Nb O O O Sn O Nb O Sn O O O Sn O Nb O O O Sn Nb O O", "tags": "00101010110110110010100000011110010101010110100010100010111100111010101121212222121221211112112121121212221122221211212211212212212211211112121111111111111111111111111111", "positions_angstrom": [[5.346, 7.885, 5.746], [6.791, 5.822, 6.147], [8.064, 10.017, 10.576], [0.037, 2.566, 6.962], [3.672, 3.914, 16.237], [3.437, 4.273, 8.381], [7.276, 8.561, 12.651], [1.665, 0.792, 5.994], [2.906, 9.573, 10.918], [7.264, 1.978, 10.344], [1.586, 2.216, 6.756], [7.148, 4.644, 10.013], [0.186, 1.734, 12.095], [2.336, 8.826, 7.492], [8.223, 0.844, 9.662], [2.953, 3.555, 12.419], [7.77, 0.373, 6.595], [4.191, 5.452, 6.123], [5.606, 3.78, 11.755], [1.474, 7.513, 7.969], [6.094, 3.252, 18.108], [8.383, 5.905, 6.416], [7.542, 0.557, 8.19], [5.347, 9.317, 7.943], [9.937, 8.491, 6.206], [5.214, 8.133, 9.057], [2.143, 9.734, 6.131], [8.495, 0.943, 14.168], [5.474, 10.105, 14.265], [3.852, 8.716, 9.87], [0.763, 1.54, 10.552], [5.153, 6.782, 8.142], [8.458, 3.424, 8.282], [2.836, 6.021, 11.644], [2.932, 2.97, 9.196], [3.864, 9.876, 12.178], [5.375, 6.476, 6.545], [8.722, 7.458, 10.789], [8.534, 5.994, 8.041], [1.833, 8.556, 11.537], [9.028, 3.075, 6.784], [1.167, 1.652, 16.058], [9.543, 5.051, 10.403], [8.937, 9.77, 6.296], [0.418, 6.551, 11.88], [9.098, 7.178, 5.67], [3.725, 9.862, 5.69], [1.899, 6.135, 7.189], [9.855, 1.202, 9.712], [8.52, 4.809, 9.152], [7.579, 8.563, 11.081], [2.922, 4.879, 6.95], [5.168, 9.394, 6.314], [10.449, 7.977, 7.661], [2.405, 0.639, 15.897], [0.84, 8.941, 5.427], [6.352, 8.056, 10.154], [1.496, 2.944, 10.098], [0.337, 8.808, 18.273], [4.28, 2.876, 11.807], [6.382, 10.398, 5.881], [2.355, 1.893, 8.143], [1.714, 7.025, 11.093], [4.049, 2.464, 10.232], [6.998, 3.414, 11.055], [8.192, 1.866, 6.087], [4.253, 0.308, 13.408], [2.261, 3.598, 6.158], [1.59, 7.035, 9.489], [8.988, 4.465, 5.932], [9.409, 6.236, 11.564], [2.776, 5.085, 12.998], [4.059, 2.375, 24.148], [5.624, 6.069, 17.357], [2.77, 4.128, 24.518], [4.371, 10.231, 18.503], [1.394, 4.127, 23.048], [0.272, 9.377, 22.751], [8.051, 5.87, 22.557], [8.046, 9.372, 22.556], [4.35, 1.501, 19.749], [4.056, 9.375, 24.148], [5.724, 7.308, 14.826], [5.525, 5.876, 22.75], [5.21, 7.625, 24.569], [6.644, 4.108, 20.942], [2.798, 9.375, 22.565], [2.216, 8.105, 17.468], [0.566, 2.378, 18.934], [10.38, 5.536, 15.124], [0.517, 4.386, 16.678], [8.016, 7.624, 24.509], [5.891, 9.321, 19.405], [9.531, 4.311, 20.632], [1.393, 7.628, 23.05], [8.554, 3.469, 16.964], [2.765, 0.625, 24.519], [8.568, 6.047, 20.561], [2.842, 6.453, 16.313], [4.062, 5.875, 24.146], [9.342, 0.344, 16.898], [6.645, 4.127, 23.043], [4.248, 8.34, 17.724], [10.456, 7.628, 24.573], [5.212, 4.126, 24.57], [2.768, 7.628, 24.521], [8.122, 8.638, 18.258], [1.563, 7.588, 20.954], [9.304, 9.375, 24.14], [2.802, 5.879, 22.564], [0.274, 2.377, 22.752], [5.52, 9.377, 22.753], [4.337, 6.493, 20.023], [9.306, 2.376, 24.141], [5.158, 2.567, 16.533], [0.701, 9.314, 20.221], [5.208, 0.626, 24.572], [2.55, 5.87, 20.43], [8.014, 0.628, 24.505], [10.455, 0.626, 24.569], [10.139, 2.235, 17.185], [10.415, 7.438, 16.045], [8.017, 4.128, 24.518], [6.923, 7.484, 20.824], [6.638, 0.627, 23.04], [8.048, 2.384, 22.557], [7.839, 9.388, 20.372], [0.277, 5.878, 22.756], [10.459, 4.125, 24.571], [1.651, 4.044, 21.014], [1.391, 0.627, 23.048], [9.306, 5.874, 24.143], [9.815, 3.557, 14.486], [8.288, 5.953, 15.746], [6.64, 7.627, 23.039], [1.741, 6.338, 18.613], [9.778, 2.342, 20.551], [3.063, 0.732, 14.412], [7.607, 5.88, 18.767], [2.8, 2.373, 22.566], [5.744, 7.274, 18.987], [5.522, 2.377, 22.752], [6.429, 2.451, 19.996], [6.839, 0.644, 20.949], [8.837, 6.093, 13.137], [6.078, 0.418, 17.01], [6.121, 4.321, 15.699], [9.536, 0.036, 20.322], [6.883, 0.238, 15.317], [1.946, 0.363, 10.494], [4.123, 5.373, 13.772], [1.451, 5.298, 13.94], [2.59, 2.388, 20.262], [3.605, 1.104, 16.965], [9.298, 2.335, 13.268], [4.769, 1.648, 12.707], [7.53, 7.328, 14.206], [6.32, 1.964, 15.009], [1.368, 0.86, 20.9], [2.038, 9.6, 16.175], [4.655, 5.837, 15.568], [9.473, 7.867, 20.504], [7.344, 4.87, 17.07], [8.292, 2.215, 19.327], [8.044, 8.952, 15.398], [8.115, 3.365, 12.26], [2.312, 4.772, 17.412], [9.374, 8.927, 16.978], [3.119, 4.004, 19.068], [2.54, 9.595, 19.096]]}, "structure_after_r2SCAN": {"cell_angstrom": [10.5, 10.5, 30.0], "elements": "O O O O O O O O Si O Si O O O Si O Si O O Si O Si O O Si Si Si O O O Si O O O Si O Si O O O Si O O O O O O O O Si Si Si Si O Si O O O O Si O O Si O Si O Si O O O Si Si Hf O O Hf Hf O O O O Hf O O O O O Hf O Hf O O O O Hf O O Hf O Hf O Hf O O O O O O Hf O O O O Hf Hf Hf O Hf O O Hf O O O Hf O Hf O O O Hf Hf O O Hf O Hf O O O Hf O Hf O O O O O Nb O O O Sn O Nb O Sn O O O Sn O Nb O O O Sn Nb O O", "tags": "00101010110110110010100000011110010101010110100010100010111100111010101121212222121221211112112121121212221122221211212211212212212211211112121111111111111111111111111111", "positions_angstrom": [[5.346, 7.885, 5.746], [6.791, 5.822, 6.147], [8.182, 9.993, 10.515], [0.037, 2.566, 6.962], [4.117, 3.791, 15.969], [3.437, 4.273, 8.381], [7.557, 8.555, 12.598], [1.665, 0.792, 5.994], [2.941, 9.499, 10.897], [7.358, 1.964, 10.33], [1.586, 2.216, 6.756], [7.223, 4.653, 10.091], [0.282, 1.57, 12.027], [2.336, 8.826, 7.492], [8.291, 0.829, 9.625], [3.175, 3.502, 12.476], [7.77, 0.373, 6.595], [4.191, 5.452, 6.123], [5.73, 3.737, 11.759], [1.474, 7.513, 7.969], [6.721, 3.066, 17.878], [8.383, 5.905, 6.416], [7.542, 0.557, 8.19], [5.347, 9.317, 7.943], [9.937, 8.491, 6.206], [5.214, 8.133, 9.057], [2.143, 9.734, 6.131], [8.801, 0.838, 14.191], [5.675, 9.95, 14.097], [3.836, 8.626, 9.832], [0.824, 1.45, 10.48], [5.153, 6.782, 8.142], [8.458, 3.424, 8.282], [2.901, 5.92, 11.518], [2.932, 2.97, 9.196], [3.959, 9.835, 12.084], [5.375, 6.476, 6.545], [8.81, 7.416, 10.612], [8.534, 5.994, 8.041], [1.927, 8.476, 11.604], [9.028, 3.075, 6.784], [1.61, 1.556, 16.112], [9.665, 5.002, 10.289], [8.937, 9.77, 6.296], [0.457, 6.5, 11.879], [9.098, 7.178, 5.67], [3.725, 9.862, 5.69], [1.899, 6.135, 7.189], [9.924, 1.18, 9.618], [8.52, 4.809, 9.152], [7.7, 8.533, 11.001], [2.922, 4.879, 6.95], [5.168, 9.394, 6.314], [10.449, 7.977, 7.661], [2.832, 0.553, 15.851], [0.84, 8.941, 5.427], [6.38, 8.111, 10.147], [1.54, 2.896, 10.133], [0.924, 8.613, 18.126], [4.431, 2.805, 11.756], [6.382, 10.398, 5.881], [2.355, 1.893, 8.143], [1.763, 6.968, 11.092], [4.1, 2.468, 10.186], [7.129, 3.376, 11.093], [8.192, 1.866, 6.087], [4.481, 0.228, 13.29], [2.261, 3.598, 6.158], [1.568, 7.062, 9.497], [8.988, 4.465, 5.932], [9.472, 6.189, 11.421], [3.053, 5.079, 12.923], [4.842, 2.187, 23.956], [6.12, 5.856, 17.206], [3.553, 3.94, 24.326], [5.025, 10.055, 18.348], [2.177, 3.939, 22.856], [1.055, 9.189, 22.56], [8.834, 5.682, 22.366], [8.829, 9.184, 22.365], [5.042, 1.351, 19.542], [4.839, 9.187, 23.957], [6.145, 7.263, 14.818], [6.308, 5.688, 22.558], [5.993, 7.437, 24.377], [7.398, 3.873, 20.719], [3.581, 9.187, 22.374], [2.824, 7.98, 17.323], [1.251, 2.233, 18.868], [10.789, 5.359, 15.158], [0.993, 4.281, 16.671], [8.799, 7.436, 24.318], [6.513, 9.158, 19.285], [10.224, 4.12, 20.458], [2.176, 7.44, 22.858], [9.096, 3.37, 16.694], [3.548, 0.437, 24.328], [9.246, 5.856, 20.339], [3.364, 6.327, 16.171], [4.845, 5.687, 23.954], [9.941, 0.144, 16.864], [7.428, 3.939, 22.851], [4.865, 8.185, 17.561], [11.239, 7.44, 24.381], [5.995, 3.938, 24.379], [3.551, 7.44, 24.33], [8.687, 8.411, 18.144], [2.311, 7.418, 20.776], [10.087, 9.187, 23.949], [3.584, 5.691, 22.373], [1.057, 2.19, 22.56], [6.303, 9.189, 22.561], [5.063, 6.3, 19.855], [10.089, 2.188, 23.95], [5.572, 2.459, 16.384], [1.376, 9.124, 20.062], [5.991, 0.438, 24.381], [3.272, 5.711, 20.252], [8.798, 0.44, 24.314], [11.238, 0.438, 24.378], [10.545, 2.059, 17.254], [10.882, 7.304, 15.902], [8.8, 3.941, 24.327], [7.624, 7.295, 20.639], [7.42, 0.439, 22.849], [8.831, 2.196, 22.366], [8.522, 9.2, 20.192], [1.06, 5.69, 22.565], [11.242, 3.937, 24.38], [2.422, 3.874, 20.816], [2.174, 0.439, 22.856], [10.089, 5.686, 23.952], [10.232, 3.508, 14.284], [8.719, 5.864, 15.564], [7.423, 7.439, 22.848], [2.373, 6.18, 18.486], [10.457, 2.146, 20.462], [3.354, 0.728, 14.322], [8.203, 5.686, 18.555], [3.583, 2.185, 22.374], [6.413, 7.123, 18.784], [6.305, 2.189, 22.56], [7.141, 2.258, 19.74], [7.598, 0.503, 20.728], [8.747, 5.927, 12.856], [6.581, 0.178, 16.857], [6.58, 4.182, 15.471], [10.222, -0.137, 20.164], [7.172, 0.002, 15.091], [1.976, 0.254, 10.405], [4.441, 5.515, 13.554], [1.796, 5.306, 13.921], [3.237, 2.208, 19.994], [4.1, 0.982, 16.85], [9.505, 2.256, 13.231], [5.012, 1.533, 12.535], [7.907, 7.258, 14.097], [6.568, 1.752, 14.846], [2.094, 0.668, 20.727], [2.542, 9.481, 16.061], [5.122, 5.693, 15.366], [10.176, 7.655, 20.324], [7.808, 4.703, 16.875], [9.071, 2.05, 19.026], [8.496, 8.851, 15.282], [8.258, 3.252, 12.273], [2.837, 4.633, 17.247], [9.935, 8.761, 16.851], [3.792, 3.784, 18.772], [3.156, 9.427, 18.922]]}, "run_times": ["melt and quench of 2 cells with the learned potential PET-MAD, 64 runs (170 atoms): 2,131 to 8,545 s each on 4 vCPUs (AMD EPYC, Intel Xeon).", "r²SCAN relaxation, 128 runs (170 atoms): 104 to 881 s each on 16 vCPUs (AMD EPYC, Intel Xeon).", "HSE06 single point, 3 runs (170 atoms): 659 to 1,040 s each on 16 vCPUs (AMD EPYC, Intel Xeon)."]}